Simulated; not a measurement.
{"formula": "AgCu3Cr4O12", "space_group": "Im-3", "property": "magnetic ground state among collinear orders", "method": {"name": "r²SCAN+U (U = 1 eV on Cr)", "program": "dft", "known_error": "On oxides and halides with a U in our tests, it told rightly whether a magnet has a net moment or is an antiferromagnet in 158 of 184, missed measured ordered moments by 0.3 μB on average, and gave an order to 10 of 11 that really have none. Its competing phases and elements may have used any of our builds. Put on one zero, their energies agreed within 0.13 meV per atom in nine of ten, but about one magnetic run in fifty ended in another state."}, "notes": ["The moments are spins alone, and a site's is that within a sphere whose radius is about 0.4 of its atom's shortest bond.", "r²SCAN binds monovalent Cu in oxides too weakly against divalent Cu and the metal, by about 0.1 eV for each Cu atom in our test against measurement. So it makes Cu₂O unstable against CuO and Cu, though the real one is stable."], "caution": "Some of these results are doubtful; see the notes after them.", "values": {"magnetic_order": "antiferromagnetic", "kind_of_order_is_decided_in_this_method": false, "net_moment_μB_per_formula_unit": 0.0, "site_moments_μB": {"Cr": [2.08, -2.08], "O": [0.12, -0.12, 0.0]}, "list_of_orders": [{"order": "the ground state's order (spins opposed in 1/3 of the Cr–Cr pairs at 3.62 Å)", "energy_meV_per_magnetic_atom": -27}, {"order": "spins opposed in 2/3 of the Cr–Cr pairs at 3.62 Å", "energy_meV_per_magnetic_atom": -11.1}, {"order": "parallel spins", "energy_meV_per_magnetic_atom": 0}, {"order": "spins opposed in all of the Cr–Cr pairs at 3.62 Å", "energy_meV_per_magnetic_atom": 7.3}]}, "structure": {"cell": {"a": 7.233}, "sites": [["Ag", "2a", 0, 0, 0], ["Cu", "6b", 0, 0.5, 0.5], ["Cr", "8c", 0.25, 0.25, 0.25], ["O", "24g", 0, 0.1766, 0.3146]], "relaxed_in": "r²SCAN+U (U = 1 eV on Cr)", "starting_structure": "a calculated one from the Alexandria database"}, "ground_state": {"method": "r²SCAN+U", "program": "dft", "energy_above_hull_meV_per_atom": 41}, "notes_on_the_results": {"notes": ["By their coarse meshes of k-points, the list's energies can be several meV off.", "The magnetic order is undecided, since the states that were compared may fill their orbitals differently. The values are for the one that ends lowest. Spins are opposed in 1/3 of the Cr–Cr pairs at 3.62 Å and in 2/3 at 5.11 Å. The spins form alternating (100) layers, 3.6 Å apart.", "This is the lowest state found from 18 collinear starts. The list's distances and energies, per Cr, are from rougher runs with fewer k-points, on the structure relaxed from parallel spins. With the two compared states relaxed and with the full k-points, this state lies 36 meV per Cr below parallel spins. The list leaves out the state without moments, which lies at +1383.", "This order drops a symmetry axis through the Cr ions, whose partly filled d level can then take a filling of its orbitals that parallel spins may have missed. So its difference from parallel spins may not be a coupling of the spins, and the order is in doubt.", "In its magnetic order, a distortion strains the crystal by up to 0.9%, which is averaged out in the structure that is given.", "The electrons with a U may settle in several states, and this is the lowest that a search found in this cell.", "The crystal comes out as a metal with its U, which suits insulators: a U favours moments, and an order of charges or orbitals that would open a gap can be missed."]}}